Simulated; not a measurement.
{"subject": "A step of wet etching: the Si–Si bond of SiF₃–SiF₃, attacked in water by H₂O₂, as an oxidant, with 3 further water molecules", "context": "The cluster is a free molecule that stands for one site of silicon, with no lattice to hold it. The etchant is met in peroxide baths. Clusters and etchants are crossed systematically, so this needn't be a workable etch, and one step's rate isn't a film's etch rate.", "cluster_smiles": "F[Si:1](F)(F)[Si:2](F)(F)F", "etchant_smiles": "[OH:3][OH:4]", "numbered_atoms": "1 is the centre, 2 leaves it, and 3 or an atom like it attacks, and parts from 4. Protons on N, O, S and halogens are free to move, so the names are of the starting forms.", "total_charge": 0, "method": {"search": "A learned potential (OrbMol-v2), with a correction for the solvent that we fitted to DFT, searched at random for the complexes, intermediates and saddles, with protons passing directly or by way of the other molecules. It kept only paths on which the named etchant breaks the named bond, though a water may bind the centre too, and which leave the cluster's other bonds whole. So an attack by another of the molecules, on another bond or on a capping group may be faster. Most of that search ran on a quicker network that we taught to copy the potential, which then refined the lowest. All structures are closed shells, so no path by way of radicals, or of the solid's own electrons and holes, was searched.", "structures_and_vibrations": "B3LYP-D4 in PySCF, in a C-PCM continuum of water with SMD's radii (but at least 2 Å for metals), then converged the lowest candidates, followed each saddle downhill to both its ends by relaxations in short steps, and gave the vibrations, by differences of its forces. Its basis is def2-SVP on H to F, and def2-TZVP on heavier atoms without the main groups' f functions, with diffuse functions on N, chalcogens and halogens. Every structure, vibration and energy here is from DFT or beyond. ", "energies": "Final energies are single points by PySCF, in the def2-TZVPD basis with density fitting, in SMD's continuum of water at 25 °C, with SMD18's radii for Br and I and at least 2 Å for each metal. Elements past Kr have def2's scalar-relativistic core potentials, and there is no other relativity, no spin–orbit coupling and no counterpoise correction. The second continuum is C-PCM, with 1.2 times the van der Waals radii (1.32 Å for H, and at least 2.4 Å for metals) and no surface tensions. The values in a vacuum are on the same structures. There most ions with two or more negative charges don't bind their last electrons, which only the basis holds in. CCSD(T) is a composite estimate of its basis limit in a vacuum, with ωB97M-V's solvation energy added: Hartree–Fock in quadruple zeta, MP2's correlation extrapolated from triple and quadruple zeta (both by PySCF), and Psi4's DLPNO-CCSD(T) less its local MP2 in triple zeta, with its normal cut-offs, but for a tight one on pairs and looser ones on triples. The bases are jun-cc-pV(n+d)Z for H, B to F and Al to Cl, cc-pwCVnZ for the d block, and aug-cc-pwCVnZ less its highest diffuse shell for the heavier p block, with core potentials from Cu on. The d block's outer cores and the heavier p block's d shells are correlated, and other cores are frozen. On 14 small reactions of ours, the local approximation was 0.014 eV (0.6% of their mean size) from canonical CCSD(T) on average, and at most 0.04 eV (3%), and bound every complex a little too weakly.", "charges_and_bond_orders": "Charges, Wiberg's bond orders (both in intrinsic atomic orbitals) and frontier levels are ωB97M-V's in SMD. Atoms are numbered by their lines in that point's own structure, and angles are in degrees.", "free_energies": "A free energy adds to each method's energy the zero-point and thermal terms of a rigid rotor and harmonic oscillator, with Grimme's free-rotor entropy for soft modes, at 1 mol/L. Each state is the lowest arrangement that was found for it, with no symmetry number or entropy of conformers, so values are for one bond. Changes of conformer and of hydrogen bonds, the moves of protons away from an intermediate's centre or within the reactants' and products' complexes, and a metal's uptake of water are all taken to be fast.", "barriers_and_rates": "The barrier is the largest rise in free energy along the path, from the separate reactants, their complex, or any intermediate that is reached before that rise's top. B3LYP-D4, with estimated thermal terms, judges which minima off the path are so reached. But where such a minimum seemed deep enough to raise the barrier, and its way in lay within about 30 kJ/mol of that top, ωB97M-V at 25 °C settles it for all methods. Every method's barrier is along the path that is lowest by ωB97M-V, which needn't be its own lowest. Rates are Eyring's, with no tunnelling or recrossing. The continuum is that of pure water at 25 °C at every temperature, which is a rough stand-in for a hot or concentrated bath, and its own entropy is counted in the energy. Bringing molecules together costs a gas's entropy here, so a barrier from the separate reactants probably grows too fast with temperature, by roughly 15 kJ/mol in 100 K, and these rates give no reliable activation energy."}, "known_errors": "These calculations missed their check against measurements, in every method. On 31 measured rates of molecules in water, ωB97M-V's barriers are 13 kJ/mol (17%) off on average, which is over a hundredfold in rate. It orders 49 of 53 clearly different pairs of molecules' rates rightly, but its differences are about as far off as the measured ones are large. Against 19 etch rates of Si, Ge and their compounds, each taken as one site's barrier, it's 27 kJ/mol (30%) off, and orders only 16 of 21 clear pairs rightly, so it doesn't predict selectivities. Its 22 activation energies are 30 kJ/mol (51%) too low on average. No molecule tested an oxidation, fluoride's attack on Si, or any bond of Si or Ge but Si–O, and nothing tested HfO₂, ZrO₂, a low-k film or any III–V compound but AlN. For Si–Si and Si–H bonds, ωB97M-V's barriers are 4 kJ/mol (5%) off on average against five etch rates of silicon, in baths with no oxidant. In our oxidations by peroxides, ωB97M-V is on average 14 kJ/mol (about 12% of the barrier) above CCSD(T) at 100 highest saddles whose O–O is over 1.7 Å, by up to 49, but on average level with it at 292 shorter ones. So a barrier with a long O–O is probably too high, and its choice between two mechanisms with unlike O–O lengths is unreliable. The products' complex is the lowest oxidised form that was found, which may lie further steps beyond the last saddle. In our own tests, three new searches in place of the one, with an earlier and less thorough way of following them up, moved 102 barriers by 4 kJ/mol (6%) on average, 13 of them by over 10, and by at most 26. Converging and vibrating the structures again in a triple-zeta basis on every atom moved 21 smaller cases' barriers by 1.2 kJ/mol (1.4%) on average, and by at most 4. The forces leave out the grid's response. Adding it, on a finer grid, moved 34 structures' free energies by 0.3 kJ/mol on average (0.4% of a typical barrier), and by at most 3.", "separate_reactants": {"about": "The zero of every level is the cluster alone at 1 mol/L, and the etchant together with its waters at 1 mol/L, each in the continuum.", "cluster": {"centre": "Si2", "centre's_charge": 1.69, "centre's_neighbours": [{"atoms": "Si2–Si5", "group": "Si(F)(F)(F), which leaves", "length_ang": 2.329, "bond_order": 0.83, "charge": 1.69}, {"atoms": "Si2–F1", "group": "F", "length_ang": 1.587, "bond_order": 0.66, "charge": -0.56, "hydrogen_bonds_accepted": 0, "angle_from_the_leaving_atom": 111}, {"atoms": "Si2–F3", "group": "F", "length_ang": 1.587, "bond_order": 0.66, "charge": -0.56, "hydrogen_bonds_accepted": 0, "angle_from_the_leaving_atom": 111}, {"atoms": "Si2–F4", "group": "F", "length_ang": 1.587, "bond_order": 0.66, "charge": -0.56, "hydrogen_bonds_accepted": 0, "angle_from_the_leaving_atom": 111}], "highest_filled_eV": -12.473, "lowest_empty_eV": 0.838, "imaginary_modes_counted_as_real_per_cm": ["28i"]}, "etchant_with_its_waters": {"molecules": "H₂O₂ + 3 H₂O", "highest_filled_eV": -10.452}}, "mechanism": "oxidation in several steps", "lowest_path_found": [{"point": "the reactants' complex", "molecules": "Si₂F₆ + H₂O₂ + 3 H₂O", "free_energy_at_25_C_kJ_per_mol": {"ωB97M-V": -1.0, "PBE0-D3(BJ)": 11.0, "r²SCAN-D4": 1.8, "LC-ωPBE-D3(BJ)": 8.8, "ωB97M-V in C-PCM": 2.8}, "energy_without_thermal_terms_by_ωB97M-V_kJ_per_mol": -60.2, "centre": "Si2", "centre's_charge": 1.62, "centre's_neighbours": [{"atoms": "Si2–Si5", "group": "Si(F)(F)(F), which leaves", "length_ang": 2.293, "bond_order": 0.84, "charge": 1.61}, {"atoms": "Si2–F1", "group": "F", "length_ang": 1.597, "bond_order": 0.64, "charge": -0.57, "hydrogen_bonds_accepted": 0, "angle_from_the_leaving_atom": 122}, {"atoms": "Si2–F3", "group": "F", "length_ang": 1.614, "bond_order": 0.61, "charge": -0.59, "hydrogen_bonds_accepted": 0, "angle_from_the_leaving_atom": 107}, {"atoms": "Si2–F4", "group": "F", "length_ang": 1.604, "bond_order": 0.63, "charge": -0.58, "hydrogen_bonds_accepted": 0, "angle_from_the_leaving_atom": 114}]}, {"point": "saddle 1", "what": "Between the two ends of its descents, Si2–O13 goes from 2.50 to 2.45 Å and Si5–O12 forms.", "unstable_mode_per_cm": "116i", "that_mode_mostly_changes": ["Si5–O12"], "free_energy_at_25_C_kJ_per_mol": {"ωB97M-V": 1.8, "PBE0-D3(BJ)": 13.0, "r²SCAN-D4": 4.9, "LC-ωPBE-D3(BJ)": 9.4, "ωB97M-V in C-PCM": 4.8}, "energy_without_thermal_terms_by_ωB97M-V_kJ_per_mol": -57.8, "note": "By ωB97M-V, with the thermal terms, it lies under a neighbouring minimum, and so is no barrier from that side.", "centre": "Si2", "centre's_charge": 1.61, "centre's_neighbours": [{"atoms": "Si2–Si5", "group": "Si(F)(F)(F)(O), which leaves", "length_ang": 2.301, "bond_order": 0.83, "charge": 1.61}, {"atoms": "Si2–F1", "group": "F", "length_ang": 1.605, "bond_order": 0.63, "charge": -0.58, "hydrogen_bonds_accepted": 0, "angle_from_the_leaving_atom": 117}, {"atoms": "Si2–F3", "group": "F", "length_ang": 1.622, "bond_order": 0.6, "charge": -0.59, "hydrogen_bonds_accepted": 0, "angle_from_the_leaving_atom": 105}, {"atoms": "Si2–F4", "group": "F", "length_ang": 1.602, "bond_order": 0.64, "charge": -0.58, "hydrogen_bonds_accepted": 0, "angle_from_the_leaving_atom": 121}, {"atoms": "Si2–O13", "group": "OH₂", "length_ang": 2.451, "bond_order": 0.15, "charge": -0.76, "hydrogen_bonds_accepted": 0, "angle_from_the_leaving_atom": 74}], "other_changing_bonds": [{"atoms": "Si5–O12", "length_ang": 2.274, "bond_order": 0.21}]}, {"point": "intermediate 1", "what": "an adduct", "molecules": "Si₂H₄O₂F₆ + H₂O₂ + H₂O", "free_energy_at_25_C_kJ_per_mol": {"ωB97M-V": 4.6, "PBE0-D3(BJ)": 10.8, "r²SCAN-D4": 3.8, "LC-ωPBE-D3(BJ)": 6.7, "ωB97M-V in C-PCM": 18.4}, "energy_without_thermal_terms_by_ωB97M-V_kJ_per_mol": -66.4, "centre": "Si2", "centre's_charge": 1.59, "centre's_neighbours": [{"atoms": "Si2–Si5", "group": "Si(F)(F)(F)(O), which leaves", "length_ang": 2.315, "bond_order": 0.82, "charge": 1.57}, {"atoms": "Si2–F1", "group": "F", "length_ang": 1.619, "bond_order": 0.61, "charge": -0.59, "hydrogen_bonds_accepted": 0, "angle_from_the_leaving_atom": 122}, {"atoms": "Si2–F3", "group": "F", "length_ang": 1.619, "bond_order": 0.61, "charge": -0.59, "hydrogen_bonds_accepted": 0, "angle_from_the_leaving_atom": 121}, {"atoms": "Si2–F4", "group": "F", "length_ang": 1.665, "bond_order": 0.54, "charge": -0.62, "hydrogen_bonds_accepted": 0, "angle_from_the_leaving_atom": 96}, {"atoms": "Si2–O12", "group": "OH₂", "length_ang": 2.03, "bond_order": 0.31, "charge": -0.71, "hydrogen_bonds_accepted": 0, "angle_from_the_leaving_atom": 89}]}, {"point": "saddle 2", "what": "Between the two ends of its descents, Si5–O11 goes from 2.43 to 2.51 Å.", "unstable_mode_per_cm": "67i", "that_mode_mostly_changes": ["Si2–O12"], "free_energy_at_25_C_kJ_per_mol": {"ωB97M-V": 1.5, "PBE0-D3(BJ)": 12.5, "r²SCAN-D4": 3.5, "LC-ωPBE-D3(BJ)": 10.3, "ωB97M-V in C-PCM": 7.0}, "energy_without_thermal_terms_by_ωB97M-V_kJ_per_mol": -60.6, "note": "By ωB97M-V, with the thermal terms, it lies under a neighbouring minimum, and so is no barrier from that side.", "centre": "Si2", "centre's_charge": 1.61, "centre's_neighbours": [{"atoms": "Si2–Si5", "group": "Si(F)(F)(F), which leaves", "length_ang": 2.298, "bond_order": 0.84, "charge": 1.61}, {"atoms": "Si2–F1", "group": "F", "length_ang": 1.601, "bond_order": 0.64, "charge": -0.57, "hydrogen_bonds_accepted": 0, "angle_from_the_leaving_atom": 125}, {"atoms": "Si2–F3", "group": "F", "length_ang": 1.606, "bond_order": 0.63, "charge": -0.58, "hydrogen_bonds_accepted": 0, "angle_from_the_leaving_atom": 116}, {"atoms": "Si2–F4", "group": "F", "length_ang": 1.626, "bond_order": 0.59, "charge": -0.6, "hydrogen_bonds_accepted": 0, "angle_from_the_leaving_atom": 103}, {"atoms": "Si2–O12", "group": "OH₂", "length_ang": 2.342, "bond_order": 0.19, "charge": -0.74, "hydrogen_bonds_accepted": 0, "angle_from_the_leaving_atom": 75}], "other_changing_bonds": [{"atoms": "Si5–O11", "length_ang": 2.491, "bond_order": 0.14}]}, {"point": "intermediate 2", "what": "an adduct", "molecules": "Si₂H₂OF₆ + H₂O₂ + 2 H₂O", "free_energy_at_25_C_kJ_per_mol": {"ωB97M-V": -16.9, "PBE0-D3(BJ)": -16.9, "r²SCAN-D4": -22.4, "LC-ωPBE-D3(BJ)": -19.2, "ωB97M-V in C-PCM": -7.3}, "energy_without_thermal_terms_by_ωB97M-V_kJ_per_mol": -66.6, "centre": "Si2", "centre's_charge": 1.64, "centre's_neighbours": [{"atoms": "Si2–Si5", "group": "Si(F)(F)(F), which leaves", "length_ang": 2.338, "bond_order": 0.81, "charge": 1.58}, {"atoms": "Si2–F1", "group": "F", "length_ang": 1.688, "bond_order": 0.5, "charge": -0.63, "hydrogen_bonds_accepted": 0, "angle_from_the_leaving_atom": 87}, {"atoms": "Si2–F3", "group": "F", "length_ang": 1.708, "bond_order": 0.47, "charge": -0.61, "hydrogen_bonds_accepted": 1, "angle_from_the_leaving_atom": 91}, {"atoms": "Si2–F4", "group": "F", "length_ang": 1.625, "bond_order": 0.61, "charge": -0.59, "hydrogen_bonds_accepted": 0, "angle_from_the_leaving_atom": 121}, {"atoms": "Si2–O13", "group": "OH₂", "length_ang": 1.702, "bond_order": 0.6, "charge": -0.74, "hydrogen_bonds_accepted": 0, "angle_from_the_leaving_atom": 123}]}, {"point": "saddle 3", "what": "Between the two ends of its descents, H20 moves from O13 to O11.", "unstable_mode_per_cm": "402i", "that_mode_mostly_changes": ["O11–H20", "O13–H20"], "free_energy_at_25_C_kJ_per_mol": {"ωB97M-V": -10.1, "PBE0-D3(BJ)": -6.3, "r²SCAN-D4": -15.4, "LC-ωPBE-D3(BJ)": -9.4, "ωB97M-V in C-PCM": 2.1}, "energy_without_thermal_terms_by_ωB97M-V_kJ_per_mol": -65.7, "centre": "Si2", "centre's_charge": 1.64, "centre's_neighbours": [{"atoms": "Si2–Si5", "group": "Si(F)(F)(F), which leaves", "length_ang": 2.338, "bond_order": 0.8, "charge": 1.55}, {"atoms": "Si2–F1", "group": "F", "length_ang": 1.695, "bond_order": 0.49, "charge": -0.64, "hydrogen_bonds_accepted": 0, "angle_from_the_leaving_atom": 88}, {"atoms": "Si2–F3", "group": "F", "length_ang": 1.692, "bond_order": 0.5, "charge": -0.64, "hydrogen_bonds_accepted": 0, "angle_from_the_leaving_atom": 91}, {"atoms": "Si2–F4", "group": "F", "length_ang": 1.631, "bond_order": 0.61, "charge": -0.59, "hydrogen_bonds_accepted": 0, "angle_from_the_leaving_atom": 120}, {"atoms": "Si2–O13", "group": "OH₂", "length_ang": 1.711, "bond_order": 0.6, "charge": -0.76, "hydrogen_bonds_accepted": 0, "angle_from_the_leaving_atom": 125}], "other_changing_bonds": [{"atoms": "O11–H20", "length_ang": 1.244, "bond_order": 0.38}, {"atoms": "O13–H20", "length_ang": 1.173, "bond_order": 0.44}]}, {"point": "intermediate 3", "what": "an adduct", "molecules": "Si₂HOF₆⁻ + H₂O₂ + H₃O⁺ + H₂O", "free_energy_at_25_C_kJ_per_mol": {"ωB97M-V": -15.4, "PBE0-D3(BJ)": -15.0, "r²SCAN-D4": -18.6, "LC-ωPBE-D3(BJ)": -15.4, "ωB97M-V in C-PCM": -1.7}, "energy_without_thermal_terms_by_ωB97M-V_kJ_per_mol": -79.6, "centre": "Si2", "centre's_charge": 1.63, "centre's_neighbours": [{"atoms": "Si2–Si5", "group": "Si(F)(F)(F), which leaves", "length_ang": 2.339, "bond_order": 0.8, "charge": 1.56}, {"atoms": "Si2–F1", "group": "F", "length_ang": 1.689, "bond_order": 0.51, "charge": -0.64, "hydrogen_bonds_accepted": 0, "angle_from_the_leaving_atom": 92}, {"atoms": "Si2–F3", "group": "F", "length_ang": 1.734, "bond_order": 0.44, "charge": -0.61, "hydrogen_bonds_accepted": 1, "angle_from_the_leaving_atom": 84}, {"atoms": "Si2–F4", "group": "F", "length_ang": 1.63, "bond_order": 0.6, "charge": -0.59, "hydrogen_bonds_accepted": 0, "angle_from_the_leaving_atom": 120}, {"atoms": "Si2–O13", "group": "OH", "length_ang": 1.673, "bond_order": 0.68, "charge": -0.85, "hydrogen_bonds_accepted": 1, "angle_from_the_leaving_atom": 123}]}, {"point": "saddle 4", "what": "Between the two ends of its descents, Si2–O9 forms and H21 moves from O12 to O13.", "unstable_mode_per_cm": "342i", "that_mode_mostly_changes": ["O12–H21", "O13–H21"], "free_energy_at_25_C_kJ_per_mol": {"ωB97M-V": -12.9, "PBE0-D3(BJ)": -5.4, "r²SCAN-D4": -15.9, "LC-ωPBE-D3(BJ)": -10.7, "ωB97M-V in C-PCM": -0.8}, "energy_without_thermal_terms_by_ωB97M-V_kJ_per_mol": -66.1, "note": "By ωB97M-V, with the thermal terms, it lies under a neighbouring minimum, and so is no barrier from that side.", "centre": "Si2", "centre's_charge": 1.61, "centre's_neighbours": [{"atoms": "Si2–Si5", "group": "Si(F)(F)(F), which leaves", "length_ang": 2.342, "bond_order": 0.8, "charge": 1.55}, {"atoms": "Si2–F1", "group": "F", "length_ang": 1.637, "bond_order": 0.57, "charge": -0.61, "hydrogen_bonds_accepted": 0, "angle_from_the_leaving_atom": 106}, {"atoms": "Si2–F3", "group": "F", "length_ang": 1.685, "bond_order": 0.51, "charge": -0.63, "hydrogen_bonds_accepted": 0, "angle_from_the_leaving_atom": 89}, {"atoms": "Si2–F4", "group": "F", "length_ang": 1.677, "bond_order": 0.51, "charge": -0.63, "hydrogen_bonds_accepted": 0, "angle_from_the_leaving_atom": 90}, {"atoms": "Si2–O9", "group": "OH(O)", "length_ang": 2.52, "bond_order": 0.12, "charge": -0.38, "hydrogen_bonds_accepted": 0, "angle_from_the_leaving_atom": 71}, {"atoms": "Si2–O13", "group": "OH₂", "length_ang": 1.751, "bond_order": 0.55, "charge": -0.74, "hydrogen_bonds_accepted": 0, "angle_from_the_leaving_atom": 152}], "other_changing_bonds": [{"atoms": "O12–H21", "length_ang": 1.232, "bond_order": 0.39}, {"atoms": "O13–H21", "length_ang": 1.179, "bond_order": 0.44}]}, {"point": "intermediate 4", "what": "an adduct", "molecules": "Si₂H₄O₃F₆ + 2 H₂O", "free_energy_at_25_C_kJ_per_mol": {"ωB97M-V": -11.3, "PBE0-D3(BJ)": 0.9, "r²SCAN-D4": -10.9, "LC-ωPBE-D3(BJ)": -7.4, "ωB97M-V in C-PCM": -2.2}, "energy_without_thermal_terms_by_ωB97M-V_kJ_per_mol": -77.2, "centre": "Si2", "centre's_charge": 1.6, "centre's_neighbours": [{"atoms": "Si2–Si5", "group": "Si(F)(F)(F), which leaves", "length_ang": 2.368, "bond_order": 0.78, "charge": 1.51}, {"atoms": "Si2–F1", "group": "F", "length_ang": 1.675, "bond_order": 0.52, "charge": -0.63, "hydrogen_bonds_accepted": 0, "angle_from_the_leaving_atom": 91}, {"atoms": "Si2–F3", "group": "F", "length_ang": 1.66, "bond_order": 0.53, "charge": -0.62, "hydrogen_bonds_accepted": 0, "angle_from_the_leaving_atom": 95}, {"atoms": "Si2–F4", "group": "F", "length_ang": 1.661, "bond_order": 0.54, "charge": -0.62, "hydrogen_bonds_accepted": 0, "angle_from_the_leaving_atom": 169}, {"atoms": "Si2–O9", "group": "OH(O)", "length_ang": 1.967, "bond_order": 0.34, "charge": -0.38, "hydrogen_bonds_accepted": 0, "angle_from_the_leaving_atom": 88}, {"atoms": "Si2–O11", "group": "OH₂", "length_ang": 1.953, "bond_order": 0.36, "charge": -0.69, "hydrogen_bonds_accepted": 0, "angle_from_the_leaving_atom": 87}], "imaginary_modes_counted_as_real_per_cm": ["94i"]}, {"point": "saddle 5", "what": "Between the two ends of its descents, H14 moves from O9 to O12.", "unstable_mode_per_cm": "222i", "that_mode_mostly_changes": ["O12–H14", "O9–H14"], "free_energy_at_25_C_kJ_per_mol": {"ωB97M-V": -0.5, "PBE0-D3(BJ)": 10.5, "r²SCAN-D4": -3.1, "LC-ωPBE-D3(BJ)": 3.1, "ωB97M-V in C-PCM": 24.4}, "energy_without_thermal_terms_by_ωB97M-V_kJ_per_mol": -63.5, "centre": "Si2", "centre's_charge": 1.6, "centre's_neighbours": [{"atoms": "Si2–Si5", "group": "Si(F)(F)(F), which leaves", "length_ang": 2.365, "bond_order": 0.78, "charge": 1.51}, {"atoms": "Si2–F1", "group": "F", "length_ang": 1.66, "bond_order": 0.54, "charge": -0.62, "hydrogen_bonds_accepted": 0, "angle_from_the_leaving_atom": 168}, {"atoms": "Si2–F3", "group": "F", "length_ang": 1.665, "bond_order": 0.53, "charge": -0.62, "hydrogen_bonds_accepted": 0, "angle_from_the_leaving_atom": 94}, {"atoms": "Si2–F4", "group": "F", "length_ang": 1.667, "bond_order": 0.53, "charge": -0.62, "hydrogen_bonds_accepted": 0, "angle_from_the_leaving_atom": 94}, {"atoms": "Si2–O9", "group": "OH(O)", "length_ang": 1.887, "bond_order": 0.41, "charge": -0.41, "hydrogen_bonds_accepted": 0, "angle_from_the_leaving_atom": 89}, {"atoms": "Si2–O13", "group": "OH₂", "length_ang": 2.069, "bond_order": 0.29, "charge": -0.68, "hydrogen_bonds_accepted": 0, "angle_from_the_leaving_atom": 85}], "other_changing_bonds": [{"atoms": "O9–H14", "length_ang": 1.156, "bond_order": 0.47}, {"atoms": "O12–H14", "length_ang": 1.269, "bond_order": 0.36}]}, {"point": "intermediate 5", "what": "an adduct", "molecules": "Si₂H₃O₃F₆⁻ + H₃O⁺ + H₂O", "free_energy_at_25_C_kJ_per_mol": {"ωB97M-V": -4.5, "PBE0-D3(BJ)": 5.2, "r²SCAN-D4": -5.9, "LC-ωPBE-D3(BJ)": -1.5, "ωB97M-V in C-PCM": 13.3}, "energy_without_thermal_terms_by_ωB97M-V_kJ_per_mol": -72.1, "centre": "Si2", "centre's_charge": 1.6, "centre's_neighbours": [{"atoms": "Si2–Si5", "group": "Si(F)(F)(F), which leaves", "length_ang": 2.376, "bond_order": 0.77, "charge": 1.49}, {"atoms": "Si2–F1", "group": "F", "length_ang": 1.678, "bond_order": 0.52, "charge": -0.63, "hydrogen_bonds_accepted": 0, "angle_from_the_leaving_atom": 93}, {"atoms": "Si2–F3", "group": "F", "length_ang": 1.682, "bond_order": 0.51, "charge": -0.63, "hydrogen_bonds_accepted": 0, "angle_from_the_leaving_atom": 92}, {"atoms": "Si2–F4", "group": "F", "length_ang": 1.669, "bond_order": 0.53, "charge": -0.62, "hydrogen_bonds_accepted": 0, "angle_from_the_leaving_atom": 171}, {"atoms": "Si2–O9", "group": "O(O)", "length_ang": 1.837, "bond_order": 0.46, "charge": -0.47, "hydrogen_bonds_accepted": 1, "angle_from_the_leaving_atom": 90}, {"atoms": "Si2–O11", "group": "OH₂", "length_ang": 2.019, "bond_order": 0.32, "charge": -0.7, "hydrogen_bonds_accepted": 0, "angle_from_the_leaving_atom": 86}]}, {"point": "held point 1", "what": "No lower saddle was found for this part, in which Si2–O11 breaks. In its place this is the structure relaxed with Si2–O11 held apart, from which DFT falls to the bonded side when it's let go.", "force_left_on_that_bond_eV_per_ang": 0.14, "free_energy_at_25_C_kJ_per_mol": {"ωB97M-V": -0.2, "PBE0-D3(BJ)": 7.0, "r²SCAN-D4": -5.1, "LC-ωPBE-D3(BJ)": 2.9, "ωB97M-V in C-PCM": 13.9}, "energy_without_thermal_terms_by_ωB97M-V_kJ_per_mol": -57.5, "centre": "Si2", "centre's_charge": 1.62, "centre's_neighbours": [{"atoms": "Si2–Si5", "group": "Si(F)(F)(F), which leaves", "length_ang": 2.343, "bond_order": 0.8, "charge": 1.54}, {"atoms": "Si2–F1", "group": "F", "length_ang": 1.63, "bond_order": 0.59, "charge": -0.6, "hydrogen_bonds_accepted": 0, "angle_from_the_leaving_atom": 114}, {"atoms": "Si2–F3", "group": "F", "length_ang": 1.679, "bond_order": 0.52, "charge": -0.63, "hydrogen_bonds_accepted": 0, "angle_from_the_leaving_atom": 91}, {"atoms": "Si2–F4", "group": "F", "length_ang": 1.633, "bond_order": 0.59, "charge": -0.59, "hydrogen_bonds_accepted": 0, "angle_from_the_leaving_atom": 132}, {"atoms": "Si2–O9", "group": "O(O)", "length_ang": 1.828, "bond_order": 0.46, "charge": -0.5, "hydrogen_bonds_accepted": 1, "angle_from_the_leaving_atom": 90}, {"atoms": "Si2–O11", "group": "OH₂", "length_ang": 3.365, "bond_order": 0, "charge": -0.8, "hydrogen_bonds_accepted": 0, "angle_from_the_leaving_atom": 60}], "other_imaginary_modes_counted_as_real_per_cm": ["10i"]}, {"point": "intermediate 6", "what": "an adduct", "molecules": "Si₂HO₂F₆⁻ + H₃O⁺ + 2 H₂O", "free_energy_at_25_C_kJ_per_mol": {"ωB97M-V": -8.7, "PBE0-D3(BJ)": -9.2, "r²SCAN-D4": -23.4, "LC-ωPBE-D3(BJ)": -0.2, "ωB97M-V in C-PCM": 4.6}, "energy_without_thermal_terms_by_ωB97M-V_kJ_per_mol": -69.4, "centre": "Si2", "centre's_charge": 1.69, "centre's_neighbours": [{"atoms": "Si2–Si5", "group": "Si(F)(F)(F), which leaves", "length_ang": 2.393, "bond_order": 0.71, "charge": 1.51}, {"atoms": "Si2–F1", "group": "F", "length_ang": 1.664, "bond_order": 0.55, "charge": -0.6, "hydrogen_bonds_accepted": 1, "angle_from_the_leaving_atom": 171}, {"atoms": "Si2–F3", "group": "F", "length_ang": 1.642, "bond_order": 0.56, "charge": -0.6, "hydrogen_bonds_accepted": 0, "angle_from_the_leaving_atom": 90}, {"atoms": "Si2–F4", "group": "F", "length_ang": 1.633, "bond_order": 0.57, "charge": -0.6, "hydrogen_bonds_accepted": 0, "angle_from_the_leaving_atom": 95}, {"atoms": "Si2–O9", "group": "O(O)", "length_ang": 1.701, "bond_order": 0.65, "charge": -0.55, "hydrogen_bonds_accepted": 0, "angle_from_the_leaving_atom": 77}]}, {"point": "saddle 6", "what": "Between the two ends of its descents, Si2–O12 forms, Si5–O9 forms, Si2–Si5 breaks, O9–O10 breaks and H18 moves from O12 to O10.", "unstable_mode_per_cm": "424i", "that_mode_mostly_changes": ["O9–O10", "Si5–O9"], "free_energy_at_25_C_kJ_per_mol": {"ωB97M-V": 9.7, "PBE0-D3(BJ)": -4.7, "r²SCAN-D4": -42.0, "LC-ωPBE-D3(BJ)": 33.0, "ωB97M-V in C-PCM": 19.4}, "energy_without_thermal_terms_by_ωB97M-V_kJ_per_mol": -46.9, "centre": "Si2", "centre's_charge": 1.79, "centre's_neighbours": [{"atoms": "Si2–Si5", "group": "Si(F)(F)(F)(O), which leaves", "length_ang": 2.466, "bond_order": 0.53, "charge": 1.56}, {"atoms": "Si2–F1", "group": "F", "length_ang": 1.638, "bond_order": 0.58, "charge": -0.59, "hydrogen_bonds_accepted": 1, "angle_from_the_leaving_atom": 162}, {"atoms": "Si2–F3", "group": "F", "length_ang": 1.624, "bond_order": 0.58, "charge": -0.59, "hydrogen_bonds_accepted": 0, "angle_from_the_leaving_atom": 93}, {"atoms": "Si2–F4", "group": "F", "length_ang": 1.619, "bond_order": 0.59, "charge": -0.59, "hydrogen_bonds_accepted": 0, "angle_from_the_leaving_atom": 96}, {"atoms": "Si2–O9", "group": "O(O)(Si)", "length_ang": 1.673, "bond_order": 0.7, "charge": -0.59, "hydrogen_bonds_accepted": 0, "angle_from_the_leaving_atom": 64}, {"atoms": "Si2–O12", "group": "OH₃", "length_ang": 3.906, "bond_order": 0, "charge": -0.6, "hydrogen_bonds_accepted": 0, "angle_from_the_leaving_atom": 97}], "other_changing_bonds": [{"atoms": "Si5–O9", "length_ang": 2.281, "bond_order": 0.28}, {"atoms": "O9–O10", "length_ang": 1.647, "bond_order": 0.71}, {"atoms": "O10–H18", "length_ang": 1.551, "bond_order": 0.17}, {"atoms": "O12–H18", "length_ang": 1.025, "bond_order": 0.65}]}, {"point": "the products' complex", "molecules": "Si₂H₄O₃F₆ + 2 H₂O", "free_energy_at_25_C_kJ_per_mol": {"ωB97M-V": -599.2, "PBE0-D3(BJ)": -568.6, "r²SCAN-D4": -595.6, "LC-ωPBE-D3(BJ)": -588.2, "ωB97M-V in C-PCM": -594.8}, "energy_without_thermal_terms_by_ωB97M-V_kJ_per_mol": -674.7, "centre": "Si2", "centre's_charge": 2.12, "centre's_neighbours": [{"atoms": "Si2–Si5", "group": "Si(F)(F)(F)(O)(O)(O), which leaves", "length_ang": 3.109, "bond_order": 0, "charge": 1.98}, {"atoms": "Si2–F1", "group": "F", "length_ang": 1.592, "bond_order": 0.65, "charge": -0.57, "hydrogen_bonds_accepted": 0}, {"atoms": "Si2–F3", "group": "F", "length_ang": 1.591, "bond_order": 0.65, "charge": -0.57, "hydrogen_bonds_accepted": 0}, {"atoms": "Si2–F4", "group": "F", "length_ang": 1.591, "bond_order": 0.65, "charge": -0.57, "hydrogen_bonds_accepted": 0}, {"atoms": "Si2–O10", "group": "O(Si)", "length_ang": 1.566, "bond_order": 0.85, "charge": -1.04, "hydrogen_bonds_accepted": 0}]}], "barrier": {"at_25_C_kJ_per_mol": {"ωB97M-V": 26.6, "PBE0-D3(BJ)": 27.3, "r²SCAN-D4": 19.3, "LC-ωPBE-D3(BJ)": 52.2, "ωB97M-V in C-PCM": 31.8}, "range_over_the_methods_kJ_per_mol": 32.9, "that_range_as_percent_of_ωB97M-V's_barrier": 124, "by_ωB97M-V_it_runs": "from intermediate 2 to saddle 6", "its_parts_by_ωB97M-V_kJ_per_mol": {"energy_in_a_vacuum": -3.8, "the_continuum": 23.5, "zero_point_energy": -1.0, "thermal_enthalpy": -2.3, "minus_T_times_entropy": 10.1}, "the_same_rise_by_the_structures'_B3LYP-D4_kJ_per_mol": 10.1}, "rates": [{"celsius": 25, "barrier_by_ωB97M-V_kJ_per_mol": 26.6, "log10_of_the_rate_per_second_with_1_mol_per_L_of_etchant": {"ωB97M-V": 8.1, "PBE0-D3(BJ)": 8.0, "r²SCAN-D4": 9.4, "LC-ωPBE-D3(BJ)": 3.6, "ωB97M-V in C-PCM": 7.2}, "log10_of_the_dilute_rate_constant_from_the_separate_reactants_by_ωB97M-V_L_per_mol_s": "so high that the reactants' meeting would limit it"}, {"celsius": 80, "barrier_by_ωB97M-V_kJ_per_mol": 28.0, "log10_of_the_rate_per_second_with_1_mol_per_L_of_etchant": {"ωB97M-V": 8.7, "PBE0-D3(BJ)": 8.5, "r²SCAN-D4": 9.7, "LC-ωPBE-D3(BJ)": 4.9, "ωB97M-V in C-PCM": 7.5}}], "another_path": {"mechanism": "oxidation in several steps", "points": ["the reactants' complex", {"point": "saddle 7", "what": "Between the two ends of its descents, Si5–O10 forms and H15 moves from O10 to O13.", "unstable_mode_per_cm": "115i", "that_mode_mostly_changes": ["Si5–O10"], "free_energy_at_25_C_kJ_per_mol": {"ωB97M-V": 5.5, "PBE0-D3(BJ)": 14.8, "r²SCAN-D4": 3.3, "LC-ωPBE-D3(BJ)": 12.6, "ωB97M-V in C-PCM": 8.5}, "energy_without_thermal_terms_by_ωB97M-V_kJ_per_mol": -52.6, "centre": "Si2", "centre's_charge": 1.61, "centre's_neighbours": [{"atoms": "Si2–Si5", "group": "Si(F)(F)(F)(O), which leaves", "length_ang": 2.309, "bond_order": 0.83, "charge": 1.6}, {"atoms": "Si2–F1", "group": "F", "length_ang": 1.622, "bond_order": 0.6, "charge": -0.59, "hydrogen_bonds_accepted": 0, "angle_from_the_leaving_atom": 104}, {"atoms": "Si2–F3", "group": "F", "length_ang": 1.6, "bond_order": 0.64, "charge": -0.57, "hydrogen_bonds_accepted": 0, "angle_from_the_leaving_atom": 120}, {"atoms": "Si2–F4", "group": "F", "length_ang": 1.601, "bond_order": 0.64, "charge": -0.57, "hydrogen_bonds_accepted": 0, "angle_from_the_leaving_atom": 117}, {"atoms": "Si2–O12", "group": "OH₂", "length_ang": 2.435, "bond_order": 0.15, "charge": -0.76, "hydrogen_bonds_accepted": 0, "angle_from_the_leaving_atom": 77}], "other_changing_bonds": [{"atoms": "Si5–O10", "length_ang": 2.247, "bond_order": 0.22}, {"atoms": "O10–H15", "length_ang": 1.034, "bond_order": 0.64}, {"atoms": "O13–H15", "length_ang": 1.516, "bond_order": 0.2}]}, {"point": "intermediate 7", "what": "an intermediate with the bond whole", "molecules": "Si₂HO₂F₆⁻ + H₃O⁺ + 2 H₂O", "free_energy_at_25_C_kJ_per_mol": {"ωB97M-V": -8.5, "PBE0-D3(BJ)": -9.5, "r²SCAN-D4": -22.5, "LC-ωPBE-D3(BJ)": -0.3, "ωB97M-V in C-PCM": 4.3}, "energy_without_thermal_terms_by_ωB97M-V_kJ_per_mol": -68.3, "centre": "Si2", "centre's_charge": 1.51, "centre's_neighbours": [{"atoms": "Si2–Si5", "group": "Si(F)(F)(F)(O), which leaves", "length_ang": 2.395, "bond_order": 0.71, "charge": 1.69}, {"atoms": "Si2–F1", "group": "F", "length_ang": 1.629, "bond_order": 0.6, "charge": -0.58, "hydrogen_bonds_accepted": 1, "angle_from_the_leaving_atom": 115}, {"atoms": "Si2–F3", "group": "F", "length_ang": 1.617, "bond_order": 0.63, "charge": -0.59, "hydrogen_bonds_accepted": 0, "angle_from_the_leaving_atom": 117}, {"atoms": "Si2–F4", "group": "F", "length_ang": 1.618, "bond_order": 0.62, "charge": -0.59, "hydrogen_bonds_accepted": 0, "angle_from_the_leaving_atom": 115}]}, {"point": "saddle 8", "what": "Between the two ends of its descents, Si2–O9 forms, Si2–O10 forms, Si5–O11 forms, Si2–Si5 breaks, O9–O10 breaks and H17 moves from O11 to O10.", "unstable_mode_per_cm": "436i", "that_mode_mostly_changes": ["O9–O10", "Si2–O9"], "free_energy_at_25_C_kJ_per_mol": {"ωB97M-V": 11.0, "PBE0-D3(BJ)": -4.0, "r²SCAN-D4": -41.4, "LC-ωPBE-D3(BJ)": 34.9, "ωB97M-V in C-PCM": 20.2}, "energy_without_thermal_terms_by_ωB97M-V_kJ_per_mol": -44.2, "centre": "Si2", "centre's_charge": 1.56, "centre's_neighbours": [{"atoms": "Si2–Si5", "group": "Si(F)(F)(F)(O), which leaves", "length_ang": 2.473, "bond_order": 0.52, "charge": 1.8}, {"atoms": "Si2–F1", "group": "F", "length_ang": 1.612, "bond_order": 0.63, "charge": -0.59, "hydrogen_bonds_accepted": 0, "angle_from_the_leaving_atom": 119}, {"atoms": "Si2–F3", "group": "F", "length_ang": 1.623, "bond_order": 0.6, "charge": -0.57, "hydrogen_bonds_accepted": 1, "angle_from_the_leaving_atom": 116}, {"atoms": "Si2–F4", "group": "F", "length_ang": 1.62, "bond_order": 0.61, "charge": -0.59, "hydrogen_bonds_accepted": 0, "angle_from_the_leaving_atom": 113}, {"atoms": "Si2–O9", "group": "O(O)(Si)", "length_ang": 2.286, "bond_order": 0.28, "charge": -0.59, "hydrogen_bonds_accepted": 0, "angle_from_the_leaving_atom": 41}, {"atoms": "Si2–O10", "group": "OH(O)", "length_ang": 3.905, "bond_order": 0.16, "charge": -0.51, "hydrogen_bonds_accepted": 1, "angle_from_the_leaving_atom": 47}], "other_changing_bonds": [{"atoms": "Si5–O11", "length_ang": 3.956, "bond_order": 0}, {"atoms": "O9–O10", "length_ang": 1.654, "bond_order": 0.7}, {"atoms": "O10–H17", "length_ang": 1.549, "bond_order": 0.18}, {"atoms": "O11–H17", "length_ang": 1.026, "bond_order": 0.65}]}, "the products' complex"], "barrier_at_25_C_kJ_per_mol": {"ωB97M-V": 19.6, "PBE0-D3(BJ)": 14.8, "r²SCAN-D4": 7.4, "LC-ωPBE-D3(BJ)": 38.8, "ωB97M-V in C-PCM": 23.8}}, "other_minima": [{"point": "intermediate 8", "what": "an adduct", "molecules": "Si₂H₄O₃F₆ + 2 H₂O", "free_energy_at_25_C_kJ_per_mol": {"ωB97M-V": 0.8, "PBE0-D3(BJ)": 8.4, "r²SCAN-D4": -4.1, "LC-ωPBE-D3(BJ)": 6.2, "ωB97M-V in C-PCM": 4.9}, "energy_without_thermal_terms_by_ωB97M-V_kJ_per_mol": -52.5, "centre": "Si2", "centre's_charge": 1.58, "centre's_neighbours": [{"atoms": "Si2–Si5", "group": "Si(F)(F)(F)(O), which leaves", "length_ang": 2.322, "bond_order": 0.81, "charge": 1.6}, {"atoms": "Si2–F1", "group": "F", "length_ang": 1.605, "bond_order": 0.63, "charge": -0.58, "hydrogen_bonds_accepted": 0, "angle_from_the_leaving_atom": 121}, {"atoms": "Si2–F3", "group": "F", "length_ang": 1.629, "bond_order": 0.59, "charge": -0.6, "hydrogen_bonds_accepted": 0, "angle_from_the_leaving_atom": 103}, {"atoms": "Si2–F4", "group": "F", "length_ang": 1.605, "bond_order": 0.63, "charge": -0.58, "hydrogen_bonds_accepted": 0, "angle_from_the_leaving_atom": 118}, {"atoms": "Si2–O11", "group": "OH₂", "length_ang": 2.417, "bond_order": 0.17, "charge": -0.75, "hydrogen_bonds_accepted": 0, "angle_from_the_leaving_atom": 76}]}, {"point": "intermediate 9", "what": "an intermediate with the bond whole", "molecules": "Si₂H₃O₃F₆⁻ + H₃O⁺ + H₂O", "free_energy_at_25_C_kJ_per_mol": {"ωB97M-V": -7.4, "PBE0-D3(BJ)": 2.4, "r²SCAN-D4": -9.1, "LC-ωPBE-D3(BJ)": -4.5, "ωB97M-V in C-PCM": 10.0}, "energy_without_thermal_terms_by_ωB97M-V_kJ_per_mol": -73.0, "centre": "Si2", "centre's_charge": 1.49, "centre's_neighbours": [{"atoms": "Si2–Si5", "group": "Si(F)(F)(F)(O)(O), which leaves", "length_ang": 2.376, "bond_order": 0.77, "charge": 1.6}, {"atoms": "Si2–F1", "group": "F", "length_ang": 1.623, "bond_order": 0.61, "charge": -0.6, "hydrogen_bonds_accepted": 0, "angle_from_the_leaving_atom": 120}, {"atoms": "Si2–F3", "group": "F", "length_ang": 1.632, "bond_order": 0.6, "charge": -0.6, "hydrogen_bonds_accepted": 0, "angle_from_the_leaving_atom": 111}, {"atoms": "Si2–F4", "group": "F", "length_ang": 1.625, "bond_order": 0.61, "charge": -0.6, "hydrogen_bonds_accepted": 0, "angle_from_the_leaving_atom": 118}]}, {"point": "intermediate 10", "what": "an intermediate with the bond whole", "molecules": "Si₂H₂O₂F₆ + 3 H₂O", "free_energy_at_25_C_kJ_per_mol": {"ωB97M-V": -7.5, "PBE0-D3(BJ)": 0.2, "r²SCAN-D4": -14.0, "LC-ωPBE-D3(BJ)": -3.9, "ωB97M-V in C-PCM": -3.6}, "energy_without_thermal_terms_by_ωB97M-V_kJ_per_mol": -62.6, "centre": "Si2", "centre's_charge": 1.57, "centre's_neighbours": [{"atoms": "Si2–Si5", "group": "Si(F)(F)(F)(O), which leaves", "length_ang": 2.334, "bond_order": 0.81, "charge": 1.61}, {"atoms": "Si2–F1", "group": "F", "length_ang": 1.601, "bond_order": 0.64, "charge": -0.58, "hydrogen_bonds_accepted": 0, "angle_from_the_leaving_atom": 122}, {"atoms": "Si2–F3", "group": "F", "length_ang": 1.61, "bond_order": 0.62, "charge": -0.58, "hydrogen_bonds_accepted": 0, "angle_from_the_leaving_atom": 111}, {"atoms": "Si2–F4", "group": "F", "length_ang": 1.609, "bond_order": 0.62, "charge": -0.58, "hydrogen_bonds_accepted": 0, "angle_from_the_leaving_atom": 111}], "imaginary_modes_counted_as_real_per_cm": ["59i"]}], "ways_into_side_wells": [{"from": "the reactants' complex", "to": "an intermediate with the bond whole", "point": "held point 2", "what": "No lower saddle was found for this part, in which Si5–O12 forms. In its place this is the structure relaxed with Si5–O12 held apart, from which DFT falls to the bonded side when it's let go.", "force_left_on_that_bond_eV_per_ang": 0.09, "free_energy_at_25_C_kJ_per_mol": {"ωB97M-V": 15.1, "PBE0-D3(BJ)": 22.3, "r²SCAN-D4": 16.4, "LC-ωPBE-D3(BJ)": 18.9, "ωB97M-V in C-PCM": 21.3}, "energy_without_thermal_terms_by_ωB97M-V_kJ_per_mol": -29.7, "centre": "Si2", "centre's_charge": 1.64, "centre's_neighbours": [{"atoms": "Si2–Si5", "group": "Si(F)(F)(F), which leaves", "length_ang": 2.316, "bond_order": 0.83, "charge": 1.64}, {"atoms": "Si2–F1", "group": "F", "length_ang": 1.6, "bond_order": 0.63, "charge": -0.58, "hydrogen_bonds_accepted": 0, "angle_from_the_leaving_atom": 110}, {"atoms": "Si2–F3", "group": "F", "length_ang": 1.593, "bond_order": 0.65, "charge": -0.57, "hydrogen_bonds_accepted": 0, "angle_from_the_leaving_atom": 112}, {"atoms": "Si2–F4", "group": "F", "length_ang": 1.591, "bond_order": 0.65, "charge": -0.56, "hydrogen_bonds_accepted": 0, "angle_from_the_leaving_atom": 116}], "other_changing_bonds": [{"atoms": "Si5–O12", "length_ang": 4.167, "bond_order": 0}]}, {"from": "an intermediate with the bond whole", "to": "an intermediate with the bond whole", "point": "saddle 9", "what": "Between the two ends of its descents, H19 moves from O12 to O13.", "unstable_mode_per_cm": "449i", "that_mode_mostly_changes": ["O12–H19", "O13–H19"], "free_energy_at_25_C_kJ_per_mol": {"ωB97M-V": -12.6, "PBE0-D3(BJ)": -9.4, "r²SCAN-D4": -20.1, "LC-ωPBE-D3(BJ)": -12.6, "ωB97M-V in C-PCM": -0.6}, "energy_without_thermal_terms_by_ωB97M-V_kJ_per_mol": -64.5, "centre": "Si2", "centre's_charge": 1.56, "centre's_neighbours": [{"atoms": "Si2–Si5", "group": "Si(F)(F)(F)(O), which leaves", "length_ang": 2.337, "bond_order": 0.81, "charge": 1.63}, {"atoms": "Si2–F1", "group": "F", "length_ang": 1.607, "bond_order": 0.63, "charge": -0.58, "hydrogen_bonds_accepted": 0, "angle_from_the_leaving_atom": 118}, {"atoms": "Si2–F3", "group": "F", "length_ang": 1.613, "bond_order": 0.63, "charge": -0.58, "hydrogen_bonds_accepted": 0, "angle_from_the_leaving_atom": 111}, {"atoms": "Si2–F4", "group": "F", "length_ang": 1.609, "bond_order": 0.63, "charge": -0.58, "hydrogen_bonds_accepted": 0, "angle_from_the_leaving_atom": 114}], "other_changing_bonds": [{"atoms": "O12–H19", "length_ang": 1.221, "bond_order": 0.4}, {"atoms": "O13–H19", "length_ang": 1.193, "bond_order": 0.43}]}, {"from": "the reactants' complex", "to": "intermediate 8", "point": "saddle 10", "what": "Between the two ends of its descents, Si2–O11 goes from 2.49 to 2.42 Å and Si5–O9 forms.", "unstable_mode_per_cm": "95i", "that_mode_mostly_changes": ["Si5–O9"], "free_energy_at_25_C_kJ_per_mol": {"ωB97M-V": 4.8, "PBE0-D3(BJ)": 14.3, "r²SCAN-D4": 3.4, "LC-ωPBE-D3(BJ)": 11.9, "ωB97M-V in C-PCM": 6.9}, "energy_without_thermal_terms_by_ωB97M-V_kJ_per_mol": -52.9, "centre": "Si2", "centre's_charge": 1.6, "centre's_neighbours": [{"atoms": "Si2–Si5", "group": "Si(F)(F)(F)(O), which leaves", "length_ang": 2.312, "bond_order": 0.82, "charge": 1.6}, {"atoms": "Si2–F1", "group": "F", "length_ang": 1.603, "bond_order": 0.63, "charge": -0.58, "hydrogen_bonds_accepted": 0, "angle_from_the_leaving_atom": 121}, {"atoms": "Si2–F3", "group": "F", "length_ang": 1.625, "bond_order": 0.59, "charge": -0.6, "hydrogen_bonds_accepted": 0, "angle_from_the_leaving_atom": 104}, {"atoms": "Si2–F4", "group": "F", "length_ang": 1.604, "bond_order": 0.63, "charge": -0.58, "hydrogen_bonds_accepted": 0, "angle_from_the_leaving_atom": 118}, {"atoms": "Si2–O11", "group": "OH₂", "length_ang": 2.395, "bond_order": 0.17, "charge": -0.75, "hydrogen_bonds_accepted": 0, "angle_from_the_leaving_atom": 75}], "other_changing_bonds": [{"atoms": "Si5–O9", "length_ang": 2.222, "bond_order": 0.23}]}, {"from": "intermediate 7", "to": "intermediate 6", "point": "saddle 11", "what": "Between the two ends of its descents, Si2–O9 forms, Si5–O10 breaks, H14 moves from O9 to O12 and H15 moves from O11 to O10.", "unstable_mode_per_cm": "51i", "that_mode_mostly_changes": ["Si5–O10", "Si2–O9"], "free_energy_at_25_C_kJ_per_mol": {"ωB97M-V": -3.0, "PBE0-D3(BJ)": -1.8, "r²SCAN-D4": -10.8, "LC-ωPBE-D3(BJ)": -2.2, "ωB97M-V in C-PCM": 1.2}, "energy_without_thermal_terms_by_ωB97M-V_kJ_per_mol": -61.8, "centre": "Si2", "centre's_charge": 1.59, "centre's_neighbours": [{"atoms": "Si2–Si5", "group": "Si(F)(F)(F)(O), which leaves", "length_ang": 2.348, "bond_order": 0.81, "charge": 1.59}, {"atoms": "Si2–F1", "group": "F", "length_ang": 1.614, "bond_order": 0.62, "charge": -0.58, "hydrogen_bonds_accepted": 0, "angle_from_the_leaving_atom": 125}, {"atoms": "Si2–F3", "group": "F", "length_ang": 1.64, "bond_order": 0.57, "charge": -0.61, "hydrogen_bonds_accepted": 0, "angle_from_the_leaving_atom": 100}, {"atoms": "Si2–F4", "group": "F", "length_ang": 1.615, "bond_order": 0.62, "charge": -0.59, "hydrogen_bonds_accepted": 0, "angle_from_the_leaving_atom": 119}, {"atoms": "Si2–O9", "group": "OH(O)", "length_ang": 2.092, "bond_order": 0.27, "charge": -0.39, "hydrogen_bonds_accepted": 0, "angle_from_the_leaving_atom": 76}], "other_changing_bonds": [{"atoms": "Si5–O10", "length_ang": 2.131, "bond_order": 0.25}, {"atoms": "O9–H14", "length_ang": 1.071, "bond_order": 0.57}, {"atoms": "O10–H15", "length_ang": 1.063, "bond_order": 0.59}, {"atoms": "O11–H15", "length_ang": 1.431, "bond_order": 0.24}, {"atoms": "O12–H14", "length_ang": 1.412, "bond_order": 0.26}]}, {"from": "intermediate 2", "to": "intermediate 9", "point": "saddle 12", "what": "Between the two ends of its descents, Si5–O10 forms, Si5–O13 forms, Si2–O13 breaks and H15 moves from O10 to O12.", "unstable_mode_per_cm": "83i", "that_mode_mostly_changes": ["Si5–O10"], "free_energy_at_25_C_kJ_per_mol": {"ωB97M-V": 3.9, "PBE0-D3(BJ)": 14.3, "r²SCAN-D4": 2.6, "LC-ωPBE-D3(BJ)": 11.6, "ωB97M-V in C-PCM": 5.6}, "energy_without_thermal_terms_by_ωB97M-V_kJ_per_mol": -54.5, "centre": "Si2", "centre's_charge": 1.61, "centre's_neighbours": [{"atoms": "Si2–Si5", "group": "Si(F)(F)(F)(O), which leaves", "length_ang": 2.308, "bond_order": 0.83, "charge": 1.6}, {"atoms": "Si2–F1", "group": "F", "length_ang": 1.598, "bond_order": 0.64, "charge": -0.57, "hydrogen_bonds_accepted": 0, "angle_from_the_leaving_atom": 120}, {"atoms": "Si2–F3", "group": "F", "length_ang": 1.602, "bond_order": 0.63, "charge": -0.57, "hydrogen_bonds_accepted": 0, "angle_from_the_leaving_atom": 116}, {"atoms": "Si2–F4", "group": "F", "length_ang": 1.617, "bond_order": 0.6, "charge": -0.59, "hydrogen_bonds_accepted": 0, "angle_from_the_leaving_atom": 107}, {"atoms": "Si2–O13", "group": "OH₂", "length_ang": 2.466, "bond_order": 0.14, "charge": -0.76, "hydrogen_bonds_accepted": 0, "angle_from_the_leaving_atom": 74}], "other_changing_bonds": [{"atoms": "Si5–O10", "length_ang": 2.31, "bond_order": 0.19}, {"atoms": "Si5–O13", "length_ang": 2.879, "bond_order": 0.06}, {"atoms": "O10–H15", "length_ang": 1.028, "bond_order": 0.65}, {"atoms": "O12–H15", "length_ang": 1.532, "bond_order": 0.19}]}, {"from": "intermediate 2", "to": "intermediate 10", "point": "saddle 13", "what": "Between the two ends of its descents, Si5–O10 forms and Si2–O11 breaks.", "unstable_mode_per_cm": "75i", "that_mode_mostly_changes": ["Si2–O11"], "free_energy_at_25_C_kJ_per_mol": {"ωB97M-V": 4.0, "PBE0-D3(BJ)": 15.6, "r²SCAN-D4": 4.7, "LC-ωPBE-D3(BJ)": 10.2, "ωB97M-V in C-PCM": 10.0}, "energy_without_thermal_terms_by_ωB97M-V_kJ_per_mol": -57.9, "centre": "Si2", "centre's_charge": 1.58, "centre's_neighbours": [{"atoms": "Si2–Si5", "group": "Si(F)(F)(F)(O), which leaves", "length_ang": 2.32, "bond_order": 0.82, "charge": 1.59}, {"atoms": "Si2–F1", "group": "F", "length_ang": 1.645, "bond_order": 0.56, "charge": -0.61, "hydrogen_bonds_accepted": 0, "angle_from_the_leaving_atom": 98}, {"atoms": "Si2–F3", "group": "F", "length_ang": 1.613, "bond_order": 0.62, "charge": -0.58, "hydrogen_bonds_accepted": 0, "angle_from_the_leaving_atom": 118}, {"atoms": "Si2–F4", "group": "F", "length_ang": 1.61, "bond_order": 0.62, "charge": -0.58, "hydrogen_bonds_accepted": 0, "angle_from_the_leaving_atom": 127}, {"atoms": "Si2–O11", "group": "OH₂", "length_ang": 2.188, "bond_order": 0.25, "charge": -0.72, "hydrogen_bonds_accepted": 0, "angle_from_the_leaving_atom": 82}], "other_changing_bonds": [{"atoms": "Si5–O10", "length_ang": 2.115, "bond_order": 0.26}]}], "net_reaction": {"about": "That bond's reaction with the neutral reagent, between separate molecules in the continuum with no explicit water, each at 1 mol/L but for water, which is pure. The path's own products may differ from these, as by taking up water. Against eight measured equilibria, ωB97M-V's net reactions are 28 kJ/mol (109%) too favourable for the four in which HF replaces a borate's OH, and 6 (47%) off on average for the rest.", "smiles": "F[Si](F)(F)[Si](F)(F)F + OO >> F[Si](F)(F)O[Si](F)(F)F + O", "free_energy_at_25_C_kJ_per_mol": {"ωB97M-V": -582.6, "PBE0-D3(BJ)": -561.0, "r²SCAN-D4": -578.5, "LC-ωPBE-D3(BJ)": -570.4, "CCSD(T)": -600.0, "ωB97M-V in C-PCM": -585.2}, "energy_without_thermal_terms_by_ωB97M-V_kJ_per_mol": -598.9}, "other_saddles_or_held_points": {"about": "These are the structures' own B3LYP-D4 energies, with no thermal terms, above the reactants' complex. None is on the paths above.", "list": [{"between": ["intermediate 4", "intermediate 2"], "is_a_saddle": true, "energy_kJ_per_mol": 1.6, "changing_bonds_ang": ["Si–O 2.66"]}, {"between": ["intermediate 8", "intermediate 2"], "is_a_saddle": true, "energy_kJ_per_mol": 5.2, "changing_bonds_ang": ["Si–O 2.18"]}, {"between": ["intermediate 7", "intermediate 2"], "is_a_saddle": true, "energy_kJ_per_mol": 12.0, "changing_bonds_ang": ["Si–O 2.19", "Si–O 2.06", "O–H 1.05", "O–H 1.48"]}, {"between": ["the reactants' complex", "intermediate 2"], "is_a_saddle": false, "energy_kJ_per_mol": 37.9, "changing_bonds_ang": ["Si–O 4.17"]}]}, "starts_in_the_search": 9103, "series": ["SiF₃ bound to a substituted Si, in which what changes is the group that leaves", "SiF₃–SiF₃ with each etchant"], "structures_ang": {"the separate cluster": ["F 0.834 2.094 0.349", "Si 0.911 0.518 0.508", "F 0.963 0.189 2.059", "F 2.277 0.031 -0.137", "Si -0.911 -0.517 -0.508", "F -0.817 -2.096 -0.377", "F -0.982 -0.163 -2.053", "F -2.276 -0.056 0.158"], "the reactants' complex": ["F -0.854 1.735 -0.818", "Si -1.565 0.423 -1.386", "F -3.131 0.758 -1.184", "F -1.437 0.459 -2.984", "Si -1.209 -1.643 -0.456", "F -2.513 -2.289 0.220", "F 0.024 -1.982 0.515", "F -0.948 -2.659 -1.683", "O 0.917 0.721 2.212", "O 1.584 -0.524 2.484", "O 0.848 -0.255 -1.610", "O -1.602 0.044 1.353", "O 2.272 1.458 -0.005", "H 1.411 1.063 1.416", "H 1.102 -1.156 1.916", "H 1.431 0.362 -1.105", "H 1.138 -0.210 -2.533", "H -2.122 -0.347 2.072", "H -0.747 0.334 1.756", "H 3.229 1.316 0.077", "H 2.174 2.391 -0.258"], "saddle 1": ["F 1.022 -1.945 -2.729", "Si 0.018 -1.672 -1.506", "F -0.975 -2.946 -1.656", "F -0.966 -0.473 -1.906", "Si 0.870 -1.846 0.624", "F 0.378 -3.098 1.509", "F 1.187 -0.597 1.578", "F 2.397 -2.341 0.332", "O -1.532 1.474 1.177", "O -0.878 1.852 2.400", "O 0.134 2.483 -0.677", "O -1.282 -1.194 0.963", "O 1.563 0.209 -1.224", "H -0.937 1.870 0.478", "H -1.425 2.598 2.708", "H -0.332 2.847 -1.448", "H 0.669 3.218 -0.334", "H -1.411 -0.214 1.083", "H -1.699 -1.623 1.728", "H 2.102 0.328 -2.021", "H 1.097 1.068 -1.080"], "intermediate 1": ["F -0.947 1.899 -0.735", "Si -1.756 0.501 -0.849", "F -3.348 0.606 -0.580", "F -1.899 0.572 -2.506", "Si -0.683 -1.550 -0.794", "F -1.986 -2.410 -0.218", "F 0.285 -1.978 0.446", "F -0.515 -2.461 -2.121", "O 0.779 0.831 2.176", "O 1.292 -0.432 2.629", "O 0.999 -0.666 -1.482", "O -1.646 0.562 1.177", "O 2.229 1.199 -0.054", "H 1.359 1.048 1.393", "H 0.907 -1.068 1.990", "H 1.477 0.043 -0.956", "H 1.014 -0.394 -2.415", "H -2.150 -0.092 1.691", "H -0.740 0.655 1.606", "H 3.184 1.051 0.047", "H 2.145 2.085 -0.444"], "saddle 2": ["F -0.783 1.708 -0.799", "Si -1.686 0.416 -1.079", "F -3.220 0.764 -0.761", "F -1.725 0.454 -2.704", "Si -1.035 -1.745 -0.649", "F -2.345 -2.499 -0.075", "F 0.037 -2.059 0.505", "F -0.683 -2.653 -1.919", "O 0.866 0.776 2.192", "O 1.453 -0.492 2.532", "O 1.004 -0.597 -1.501", "O -1.617 0.250 1.256", "O 2.313 1.314 -0.007", "H 1.410 1.063 1.406", "H 0.988 -1.115 1.939", "H 1.497 0.098 -1.003", "H 1.086 -0.362 -2.438", "H -0.751 0.514 1.664", "H -2.303 0.777 1.695", "H 3.266 1.174 0.108", "H 2.227 2.215 -0.361"], "intermediate 2": ["F 0.020 -1.266 -2.368", "Si -0.404 0.080 -1.443", "F -0.841 1.381 -0.427", "F -0.235 1.085 -2.709", "Si -2.448 -0.981 -1.034", "F -3.204 -1.451 -2.371", "F -2.274 -2.326 -0.170", "F -3.550 -0.133 -0.232", "O -0.516 1.849 2.918", "O -1.674 1.408 2.191", "O 1.703 1.227 1.427", "O 2.729 -1.958 -0.799", "O 0.978 -0.156 -0.480", "H -0.657 2.811 3.007", "H -1.365 1.426 1.257", "H 0.938 1.460 2.011", "H 1.270 0.455 0.360", "H 3.199 -1.868 -1.645", "H 2.347 -2.851 -0.819", "H 2.318 0.720 1.981", "H 1.665 -0.912 -0.654"], "saddle 3": ["F 2.519 -0.289 -0.220", "Si 1.203 -1.114 -0.901", "F -0.155 -1.909 -1.523", "F 2.174 -1.830 -1.998", "Si 0.860 -2.110 1.187", "F -0.555 -2.824 1.455", "F 1.121 -1.184 2.474", "F 1.913 -3.319 1.400", "O -1.301 0.043 1.239", "O -0.827 1.277 1.794", "O 0.786 2.385 -0.053", "O -2.087 0.611 -1.350", "O 0.548 0.391 -1.384", "H -1.658 0.308 0.353", "H -1.623 1.679 2.191", "H 0.211 2.126 0.716", "H 1.681 2.527 0.302", "H -2.690 -0.032 -1.757", "H -2.446 1.485 -1.572", "H 0.757 1.368 -0.769", "H -0.432 0.410 -1.586"], "intermediate 3": ["F 0.539 -0.416 -3.360", "Si -0.037 0.293 -1.940", "F -0.715 0.935 -0.479", "F -0.347 1.700 -2.702", "Si -1.724 -1.313 -1.729", "F -1.759 -2.493 -2.817", "F -1.666 -2.098 -0.315", "F -3.212 -0.703 -1.763", "O 0.643 2.307 2.226", "O 0.076 2.983 1.092", "O 1.675 0.015 1.395", "O 0.151 -1.943 1.987", "O 1.437 0.162 -1.161", "H -0.111 2.209 2.838", "H -0.202 2.239 0.504", "H 1.288 0.867 1.762", "H 1.625 0.084 0.378", "H -0.520 -2.039 1.288", "H -0.352 -1.802 2.806", "H 1.048 -0.761 1.667", "H 2.162 -0.227 -1.677"], "saddle 4": ["F 2.816 -1.492 -0.277", "Si 1.464 -0.720 0.231", "F 1.367 -1.484 1.730", "F 1.206 0.163 -1.171", "Si 2.202 1.218 1.316", "F 3.812 1.406 1.350", "F 1.806 1.341 2.876", "F 1.702 2.618 0.684", "O -0.525 0.626 0.994", "O -1.492 0.004 1.848", "O -2.019 1.299 -1.136", "O -1.554 -1.226 -1.876", "O 0.199 -1.797 -0.323", "H -1.068 0.945 0.218", "H -1.552 -0.904 1.496", "H -1.659 2.000 -1.703", "H -2.937 1.557 -0.951", "H -1.786 -0.270 -1.704", "H -1.240 -1.278 -2.795", "H -0.099 -2.484 0.295", "H -0.642 -1.522 -1.103"], "intermediate 4": ["F -1.436 1.295 1.632", "Si -0.841 -0.194 1.152", "F -1.184 -0.996 2.564", "F -2.264 -0.626 0.412", "Si 1.351 0.423 1.802", "F 1.714 1.999 1.755", "F 2.642 -0.306 1.151", "F 1.578 0.100 3.378", "O -0.441 0.492 -0.647", "O 0.909 0.926 -0.827", "O -0.077 -1.862 0.481", "O -1.830 2.345 -1.594", "O 1.400 -1.579 -1.718", "H -1.038 1.272 -1.029", "H 1.276 0.148 -1.326", "H 0.441 -1.849 -0.379", "H -0.695 -2.613 0.435", "H -2.236 2.876 -0.888", "H -2.577 1.988 -2.104", "H 2.284 -1.979 -1.680", "H 1.021 -1.859 -2.568"], "saddle 5": ["F -0.737 0.375 -2.515", "Si -0.258 -0.908 -1.577", "F -1.547 -1.873 -1.999", "F 0.800 -1.485 -2.730", "Si 0.522 -2.393 0.090", "F 1.425 -1.864 1.325", "F -0.567 -3.371 0.785", "F 1.536 -3.485 -0.565", "O -1.231 0.010 -0.247", "O -1.058 -0.519 1.074", "O 0.442 1.506 2.063", "O -1.157 2.407 0.063", "O 1.335 0.279 -1.001", "H -1.263 1.162 -0.160", "H -0.449 0.143 1.512", "H 0.336 1.719 3.004", "H 1.400 1.467 1.913", "H -2.010 2.786 0.335", "H -0.575 2.408 0.863", "H 1.144 1.087 -0.494", "H 1.914 0.549 -1.736"], "intermediate 5": ["F 1.189 0.820 -2.608", "Si 0.124 0.142 -1.502", "F -0.944 -0.417 -2.676", "F 0.930 -1.317 -1.427", "Si -1.081 2.171 -1.226", "F -2.319 2.283 -2.284", "F -0.308 3.565 -1.539", "F -1.868 2.477 0.161", "O 1.176 0.564 -0.057", "O 0.894 1.857 0.496", "O -1.183 -0.639 -0.177", "O -0.335 -2.460 1.647", "O 1.737 -0.919 1.818", "H -0.170 -3.362 1.323", "H 1.690 2.367 0.256", "H -0.869 -1.327 0.469", "H -1.966 -1.015 -0.614", "H 1.498 -0.247 0.999", "H -0.913 -2.557 2.422", "H 1.751 -0.410 2.649", "H 0.966 -1.576 1.868"], "held point 1": ["F 1.702 1.008 -2.680", "Si 0.567 0.328 -1.727", "F -0.438 -0.048 -3.018", "F 0.844 -1.252 -1.426", "Si -1.024 1.838 -0.902", "F -2.506 1.650 -1.506", "F -0.702 3.358 -1.360", "F -1.247 1.962 0.685", "O 1.591 0.603 -0.238", "O 1.563 2.003 0.097", "O -2.087 -0.794 0.012", "O -0.383 -2.422 1.610", "O 1.342 -0.572 1.957", "H 0.003 -3.200 1.172", "H 2.357 2.349 -0.352", "H -1.522 -1.405 0.528", "H -2.343 -1.304 -0.770", "H 1.432 -0.081 1.031", "H -0.792 -2.759 2.425", "H 0.994 0.067 2.606", "H 0.648 -1.329 1.855"], "intermediate 6": ["F 0.608 -0.485 2.152", "Si -0.422 0.663 1.528", "F 0.837 1.564 0.980", "F -0.918 1.151 3.005", "Si -1.946 2.072 0.337", "F -3.530 1.774 0.457", "F -1.856 3.650 0.681", "F -1.694 2.054 -1.273", "O -1.303 -0.447 0.585", "O -0.962 -1.884 0.584", "O 2.777 -1.166 0.451", "O 0.943 -1.725 -1.237", "O 0.347 0.363 -2.596", "H 1.736 -1.513 -0.611", "H -1.813 -2.260 0.291", "H 3.313 -1.934 0.707", "H 2.227 -0.960 1.231", "H 0.168 -1.906 -0.621", "H 0.714 -0.874 -1.770", "H 1.111 0.951 -2.708", "H -0.336 0.914 -2.172"], "saddle 6": ["F 0.639 -0.499 2.211", "Si -0.313 0.705 1.639", "F 0.906 1.636 1.106", "F -0.820 1.243 3.079", "Si -1.984 1.936 0.306", "F -3.543 1.557 0.455", "F -1.989 3.530 0.595", "F -1.723 1.892 -1.297", "O -1.279 -0.210 0.624", "O -1.058 -1.837 0.503", "O 2.812 -1.209 0.430", "O 0.872 -1.713 -1.190", "O 0.392 0.370 -2.623", "H 1.681 -1.531 -0.590", "H -1.913 -2.039 0.081", "H 3.375 -1.976 0.624", "H 2.332 -1.025 1.258", "H 0.071 -1.826 -0.561", "H 0.699 -0.873 -1.753", "H 1.159 0.963 -2.675", "H -0.315 0.907 -2.222"], "the products' complex": ["F 2.321 -2.410 1.673", "Si 0.899 -1.936 1.137", "F -0.072 -1.997 2.396", "F 0.412 -3.092 0.157", "Si 1.481 0.358 -0.878", "F 2.302 -0.953 -1.508", "F 1.733 1.311 -2.228", "F 2.824 0.954 -0.092", "O 0.479 1.806 -0.198", "O 0.910 -0.505 0.502", "O -1.499 1.304 1.461", "O -0.078 -0.238 -1.755", "O -2.072 -0.793 -0.242", "H 0.198 2.485 -0.833", "H -2.044 -0.064 0.419", "H -0.276 1.634 0.448", "H -1.196 1.043 2.347", "H -0.341 0.252 -2.551", "H -0.915 -0.450 -1.202", "H -2.947 -0.745 -0.656", "H -2.119 2.037 1.604"], "saddle 7": ["F 3.225 -0.434 1.030", "Si 2.015 -0.877 0.045", "F 1.109 -1.732 1.050", "F 2.799 -1.851 -0.955", "Si 1.229 1.112 -0.825", "F 1.820 0.987 -2.342", "F -0.297 1.446 -1.194", "F 1.994 2.447 -0.368", "O 0.023 2.508 1.694", "O 0.430 1.196 1.274", "O -2.394 -1.082 -0.764", "O 0.212 -1.582 -1.431", "O -1.685 -0.160 1.712", "H 0.589 2.651 2.474", "H -0.424 0.638 1.448", "H -2.988 -1.849 -0.794", "H -2.817 -0.410 -1.323", "H 0.310 -1.515 -2.393", "H -0.743 -1.411 -1.239", "H -2.017 -0.491 0.841", "H -2.389 0.410 2.058"], "intermediate 7": ["F -0.135 2.021 -1.731", "Si 1.414 1.906 -1.238", "F 2.208 1.651 -2.623", "F 1.775 3.445 -0.896", "Si 1.789 0.352 0.546", "F 0.760 1.188 1.532", "F 1.969 -0.867 1.640", "F 3.339 0.853 0.725", "O 1.187 -0.651 -0.690", "O 0.917 -2.078 -0.424", "O -2.270 0.055 -1.532", "O -1.491 -0.345 2.436", "O -1.614 -1.658 0.248", "H -3.089 0.531 -1.321", "H 0.993 -2.440 -1.327", "H -1.584 0.743 -1.605", "H -1.900 -0.963 -0.460", "H -1.296 -0.895 3.212", "H -0.731 0.260 2.351", "H -0.683 -1.945 0.004", "H -1.560 -1.163 1.152"], "saddle 8": ["F 3.074 -1.668 1.196", "Si 1.690 -1.006 1.691", "F 0.570 -2.114 1.299", "F 1.777 -1.184 3.299", "Si 1.183 1.317 1.011", "F 2.323 1.950 1.975", "F -0.249 1.341 1.788", "F 0.940 2.652 0.116", "O 1.419 0.215 -0.223", "O 1.223 0.697 -1.793", "O -1.287 0.140 -1.846", "O -1.396 -2.216 -0.829", "O -2.438 1.700 -0.140", "H -1.157 -2.910 -1.465", "H 1.717 -0.037 -2.203", "H -1.749 0.762 -1.177", "H -0.292 0.389 -1.885", "H -0.726 -2.274 -0.124", "H -1.336 -0.809 -1.460", "H -3.339 1.406 0.072", "H -1.949 1.650 0.700"], "intermediate 8": ["F 1.206 0.873 -1.498", "Si 1.964 0.552 -0.120", "F 2.627 2.009 0.180", "F 3.297 -0.289 -0.426", "Si 0.790 0.081 1.827", "F 1.936 -0.961 2.407", "F 0.904 1.139 3.042", "F -0.456 -0.923 2.041", "O -0.552 1.362 1.042", "O -1.582 1.803 1.946", "O 1.012 -1.635 -0.510", "O -1.183 -1.529 -2.132", "O -1.965 0.763 -0.904", "H -1.130 1.061 0.187", "H -1.380 2.754 2.020", "H 0.250 -1.654 -1.140", "H 1.669 -2.253 -0.867", "H -1.018 -1.432 -3.084", "H -1.796 -2.278 -2.054", "H -1.714 -0.083 -1.358", "H -2.878 0.639 -0.599"], "intermediate 9": ["F -2.190 1.741 1.607", "Si -1.540 0.409 2.268", "F -2.891 -0.331 2.807", "F -0.927 0.944 3.674", "Si -0.212 -1.061 0.957", "F 0.560 -1.687 2.312", "F -1.412 -2.239 0.937", "F 0.745 -1.901 -0.124", "O 0.669 1.512 1.329", "O 1.033 0.270 0.711", "O 0.226 -0.043 -2.960", "O 2.099 0.860 -1.413", "O -1.156 -0.290 -0.642", "H 1.341 1.603 2.030", "H 1.649 0.585 -0.459", "H 0.399 -0.870 -3.441", "H -0.150 0.571 -3.614", "H 2.943 0.384 -1.512", "H 1.462 0.519 -2.124", "H -1.987 -0.751 -0.844", "H -0.658 -0.224 -1.502"], "intermediate 10": ["F -0.944 0.632 2.168", "Si 0.228 1.409 1.403", "F 1.514 1.257 2.360", "F -0.162 2.959 1.587", "Si 0.767 0.940 -0.819", "F 1.131 2.527 -1.132", "F -0.158 0.778 -2.139", "F 2.266 0.379 -1.045", "O 0.214 -0.898 -0.498", "O 0.622 -1.261 0.828", "O -2.274 1.513 -0.212", "O -2.232 -1.178 -0.490", "O 2.784 -2.679 0.416", "H -0.856 -1.090 -0.527", "H 1.454 -1.808 0.650", "H -2.431 2.026 -1.021", "H -2.869 1.903 0.447", "H -2.479 -0.219 -0.427", "H -2.588 -1.496 -1.336", "H 2.602 -3.500 -0.071", "H 3.412 -2.194 -0.144"], "held point 2": ["F 2.735 0.830 1.820", "Si 1.157 0.769 1.561", "F 0.519 1.381 2.887", "F 0.823 -0.785 1.508", "Si 0.627 2.003 -0.326", "F -0.301 3.266 -0.050", "F 1.979 2.645 -0.901", "F 0.056 1.175 -1.560", "O -1.313 0.817 0.808", "O -2.390 1.525 1.422", "O 0.265 -2.016 -1.719", "O 2.880 -1.450 -0.934", "O -2.181 -1.298 -0.459", "H -1.735 0.021 0.352", "H -2.365 1.195 2.340", "H -0.569 -1.793 -1.253", "H 0.188 -2.958 -1.933", "H 1.938 -1.603 -1.177", "H 3.108 -0.612 -1.364", "H -2.861 -1.119 -1.129", "H -2.558 -1.993 0.106"], "saddle 9": ["F -2.437 -1.580 1.841", "Si -0.997 -2.001 1.264", "F -1.063 -3.612 1.256", "F 0.042 -1.678 2.449", "Si -0.359 -1.165 -0.824", "F -0.837 -1.933 -2.181", "F -1.749 -0.166 -0.882", "F 1.004 -2.168 -0.683", "O -1.882 1.852 0.919", "O -1.030 1.132 1.829", "O 3.216 0.116 -1.118", "O 0.619 0.190 -1.047", "O 0.014 2.519 -0.865", "H -2.137 1.144 0.282", "H -1.597 1.048 2.618", "H 3.604 -0.255 -0.308", "H 3.556 -0.446 -1.833", "H 1.628 0.089 -1.068", "H 0.314 1.369 -0.974", "H -0.685 2.527 -0.155", "H 0.775 3.019 -0.520"], "saddle 10": ["F 1.141 0.870 -1.441", "Si 1.956 0.533 -0.102", "F 2.595 1.993 0.218", "F 3.293 -0.275 -0.464", "Si 0.858 -0.020 1.856", "F 1.928 -1.105 2.449", "F 0.929 1.056 3.048", "F -0.472 -0.908 1.996", "O -0.553 1.458 0.983", "O -1.500 2.000 1.917", "O 1.017 -1.636 -0.491", "O -1.124 -1.506 -2.166", "O -2.133 0.686 -0.857", "H -1.171 1.114 0.227", "H -1.292 2.952 1.881", "H 0.266 -1.649 -1.136", "H 1.672 -2.269 -0.824", "H -0.908 -1.326 -3.096", "H -1.703 -2.286 -2.186", "H -1.811 -0.116 -1.336", "H -2.989 0.434 -0.475"], "saddle 11": ["F -2.220 -2.354 -0.622", "Si -0.710 -2.340 -1.190", "F -0.728 -3.849 -1.830", "F -0.646 -1.524 -2.582", "Si 1.220 -2.465 0.142", "F 2.687 -1.998 -0.337", "F 1.508 -4.075 0.150", "F 1.071 -2.257 1.736", "O -0.624 -0.477 -0.242", "O 0.788 -0.384 -0.015", "O 0.953 1.212 1.890", "O -1.179 1.687 -1.317", "O -0.432 3.296 0.768", "H -0.862 0.428 -0.763", "H 0.866 0.247 0.837", "H 0.496 0.904 2.689", "H 0.449 2.006 1.578", "H -0.913 2.356 -0.635", "H -0.640 1.875 -2.102", "H -1.190 3.633 1.274", "H 0.107 4.080 0.572"], "saddle 12": ["F -1.175 1.751 0.635", "Si -1.478 0.446 1.505", "F -3.052 0.149 1.502", "F -1.296 1.002 3.013", "Si -0.112 -1.404 1.310", "F 0.793 -1.750 2.591", "F -1.223 -2.588 1.433", "F 0.628 -1.891 -0.027", "O 1.575 1.230 1.976", "O 1.545 0.177 1.003", "O -0.028 -0.083 -2.810", "O 1.624 1.427 -1.230", "O -1.833 -0.419 -0.777", "H 2.404 1.043 2.451", "H 1.594 0.677 0.106", "H 0.378 -0.907 -3.126", "H -0.392 0.341 -3.604", "H 2.515 1.456 -1.612", "H 1.077 0.909 -1.870", "H -2.343 -1.227 -0.938", "H -1.198 -0.338 -1.530"], "saddle 13": ["F -2.178 -0.009 2.256", "Si -0.940 -0.946 1.714", "F -0.809 -1.888 3.017", "F -1.756 -1.705 0.552", "Si 0.644 0.725 1.433", "F 0.163 2.253 1.261", "F 2.149 0.488 0.900", "F 1.038 0.823 3.032", "O -1.098 0.803 -0.963", "O 0.294 0.654 -0.651", "O 0.714 -2.204 1.029", "O -1.092 3.218 -2.047", "O 0.970 -1.671 -1.650", "H -1.102 1.716 -1.383", "H 0.568 -0.192 -1.135", "H 0.857 -2.204 0.050", "H 0.640 -3.136 1.295", "H -0.621 3.844 -1.474", "H -0.607 3.244 -2.888", "H 1.835 -1.739 -2.086", "H 0.333 -2.078 -2.260"]}, "run_times": ["search by a learned potential (OrbMol-v2) plus a model of solvation, 3 runs (13 to 21 atoms): 121 to 1,351 s each on 16 vCPUs (AMD EPYC, Intel Xeon).", "convergence of saddles, with the descents to their ends, by B3LYP-D4 in C-PCM water, in PySCF, 18 runs (21 atoms): 249 to 1,666 s each on 8 vCPUs (AMD EPYC, Intel Xeon).", "relaxation of the lowest candidates by B3LYP-D4 in C-PCM water, in PySCF, 17 runs (21 atoms): 50 to 1,117 s each on 8 vCPUs (AMD EPYC, Intel Xeon).", "vibrations by B3LYP-D4 in C-PCM water, in PySCF, 27 runs (21 atoms): 485 to 1,224 s each on 16 vCPUs (AMD EPYC, Intel Xeon).", "def2-TZVPD single points in PySCF, in four functionals in SMD water, and in ωB97M-V also in C-PCM and a vacuum, 37 runs (3 to 21 atoms): 18 to 1,420 s each on 4 vCPUs (AMD EPYC, Intel Xeon).", "search by a learned potential (OrbMol-v2) plus a model of solvation, 4 runs (3 to 9 atoms): 10 to 60 s each on 4 vCPUs (AMD EPYC).", "relaxation of the lowest candidates by B3LYP-D4 in C-PCM water, in PySCF, 5 runs (3 to 13 atoms): 17 to 391 s each on 4 vCPUs (AMD EPYC).", "vibrations by B3LYP-D4 in C-PCM water, in PySCF, 5 runs (3 to 13 atoms): 7 to 212 s each on 4 vCPUs (AMD EPYC, Intel Xeon)."]}